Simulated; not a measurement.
{"formula": "Ba2PmPaS6", "space_group": "P2_1/c", "property": "Bader charges", "method": {"name": "r²SCAN+rVV10, with Bader's analysis of the density", "program": "our DFT code", "known_error": "In our tests on ten compounds of lanthanides with 4f in the core, our DFT code's charge on the lanthanide was 0.03 to 0.08 e higher than VASP's, and no other element's differed by more."}, "notes": ["A Bader charge is not an oxidation state: in a salt it's usually smaller, and in an alloy it also counts how the atoms share the space.", "Our own script averages the atoms' charges, and gives any maximum of the density on a bond between two like atoms of a non-metal or metalloid to those atoms.", "The values leave out spin–orbit coupling.", "The remaining notes are on the crystal's structure and ground state.", "Few compounds of Pa have been made, so a missing competing phase is likelier than usual.", "Pm is calculated as trivalent, with its 4f electrons held in the core, so their moment and levels are left out. Its PAW file is pslibrary's, regenerated with an added f projector that was set by agreement with VASP.", "The gap in r²SCAN+rVV10 is usually too narrow, but the 4f levels that are left out, above all Pr's and Tb's, can really lie inside a wide gap, and make the real one narrower still.", "With spin–orbit coupling a gap in r²SCAN+rVV10 is usually too narrow, so it needn't be nearer the real one than the gap without.", "The ground state's values with spin–orbit coupling are our DFT code's without it, plus the changes that VASP finds in r²SCAN, since our DFT code can't add it with our PAW files that hold 4f electrons in the core."], "caution": "The crystal's structure or ground state is in some doubt; see the notes after the results.", "structure": {"cell": {"a": 7.213, "b": 7.546, "c": 12.658, "beta": 124.76}, "sites": [["Ba", "4e", 0.2686, 0.0665, 0.7497], ["Pm", "2a", 0, 0, 0], ["Pa", "2d", 0.5, 0, 0.5], ["S", "4e", 0.1628, 0.0248, 0.2571], ["S", "4e", 0.2523, 0.6927, 0.048], ["S", "4e", 0.3608, 0.2074, 0.0503]], "relaxed_in": "r²SCAN+rVV10", "starting_structure": "a calculated one from the Alexandria database"}, "values": {"mean_charges_e": {"Ba": 1.53, "Pm": 1.95, "Pa": 2.37, "S": -1.23}, "mean_basin_volumes_Å3": {"Ba": 27.4, "Pm": 18.1, "Pa": 18.4, "S": 31.9}}, "ground_state": {"method": "r²SCAN+rVV10", "program": "our DFT code", "energy_above_hull_meV_per_atom": 0, "magnetic_order_without_4f_moments": "none"}, "notes_on_the_results": {"notes": ["The remaining notes are on the crystal's structure and ground state.", "The ground state's band edges weren't searched for again with spin–orbit coupling, so its gap with that may be too wide."]}, "run_times": {"this_property": ["Our DFT code, r²SCAN+rVV10 single point with Bader charges (20 atoms, 72 k-points): 23 s on 16 vCPUs (Intel Xeon)."]}}